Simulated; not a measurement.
{"series": "Si on the Hf site of amorphous HfO₂ in a stack of HfO₂/SiO₂ on Si(001), by its depth at interface 3, the second interface of SiO₂ with HfO₂", "what_changes": "its depth, and with it the local bonds and strain, and the potential of any built-in field, which in a glass is an accident of this small cell", "about": "These values are gathered from the members' own records, and the series may have further members that aren't given here. A pair of members is compared in the methods that have both. The methods disagree on it if two put it in opposite orders, each by more than any stated margin, and it's otherwise too close to tell if one is within that margin. Signs are counted likewise. A percentage is null where the mean size is within the margin. Agreement between methods doesn't show that they're right.", "quantities": [{"quantity": "the formation energy of charge 0, in eV, with atoms exchanged with their elements", "methods_and_checks": ["Plane-wave PAW DFT, with waves that fade out about a cutoff of 510 eV and end at 561, the one k-point (¼, ¼, ¼) and 0.01 eV of Gaussian smearing. The meta-GGA r²SCAN and the screened hybrid HSE06 each relaxed all the atoms, at a fixed lattice. Each cell is a periodic stack of 200 to 350 atoms or so, and a charge's images are corrected for in a model of layered dielectrics. Each charge has the lowest form that a search found near that site with the charge kept at the defect. Where a level lies outside the stack's gap, one of its charges is only metastable, and may lie several eV over a form that gives its carrier to the bands. A layer's band edges are calculated apart, in the same functional on a k-mesh, and lined up by the potential at its inner atoms. They are the bulk material's, and lack a thin layer's confinement, though a monolayer's are those of the lone sheet. A crystal's have r²SCAN's shift from spin–orbit coupling, which nothing else has, and a glass's lie in the tails of its bands. Against 10 measured levels of dangling bonds at Si and SiC under SiO₂, HSE06 was 0.58 eV off on average (28% of the gap). That failed our check, as it did no better between like cases than predicting no change. On Si its +1/0 levels were on average 0.31 eV too low (28%), and its 0/−1 levels 0.13 eV too high (12%). On SiC those of a C adatom over a second-layer C, which may not be the measured centre, were 2.01 eV too high (62%). Against 46 measured levels of main-group defects in bulk crystals, placed in the middle of such stacks' channels, HSE06 gave a value for 43, and was 0.13 eV off on average (7% of the gap). That missed our marks, but beat predicting no change between like cases. Against 24 measured levels of transition metals placed likewise, HSE06 was 0.18 eV off on average (13% of the gap). That passed our check. Against 9 measured levels in insulators, which are less surely assigned, HSE06 gave a value for 7, and was 0.54 eV off on average (8% of the insulator's calculated gap), mostly too low. That missed our marks, but beat predicting no change between like cases. Against 36 measured valence offsets at insulators, HSE06 was 0.73 eV off on average (36% of their size), mostly too low. That missed our marks, but beat predicting no change between like cases. HSE06's isotropic hyperfine couplings were a median of 22% from 9 measured ones. That missed our marks, but beat predicting no change between like cases."], "members": [{"member": "4.5 Å into the amorphous HfO₂ from interface 3, the second interface of SiO₂ with HfO₂ (at Hf168, which was bonded to seven O)", "note": "In HSE06 these atoms have left their sites in the clean stack, by up to 1.6 Å: in charge 0, O273. The energies and levels of such a charge include that rearrangement. In charge 0 the atoms ended in different forms in HSE06 and r²SCAN, so part of their difference is one of structure. In HSE06's charge 0 the stack has rebonded well beyond the defect, and an atom over 5 Å away has moved by over 1 Å. Its energy and levels include that rearrangement. In HSE06's charge 0 the atoms that have moved or rebonded reach nearly or right across the cell, so that form may need its own periodic images. ", "HSE06": 3.07, "HISS": 3.32, "r²SCAN": 3.76}, {"member": "1.9 Å into the amorphous HfO₂ from interface 3, the second interface of SiO₂ with HfO₂ (at Hf206, which was bonded to six O)", "HSE06": 2.74, "HISS": 2.82, "r²SCAN": 2.93}, {"member": "0.1 Å into the amorphous SiO₂ from interface 3, the second interface of SiO₂ with HfO₂ (at Hf278, which was bonded to seven O)", "note": "In HSE06's charge 0 the stack has rebonded well beyond the defect, and an atom over 5 Å away has moved by over 1 Å. Its energy and levels include that rearrangement.", "HSE06": 3.13, "HISS": 3.3, "r²SCAN": 3.23}, {"member": "0.2 Å into the amorphous SiO₂ from interface 3, the second interface of SiO₂ with HfO₂ (at Hf170, which was bonded to six O)", "HSE06": 3.42, "HISS": 3.58, "r²SCAN": 3.54}], "agreement": {"margin": 0.05, "all methods": {"on_each_member's_sign": {"agree": 4, "disagree": 0}, "on_each_pair's_order": {"agree": 4, "disagree": 2}}, "HISS against HSE06": {"on_each_member's_sign": {"agree": 4, "disagree": 0}, "on_each_pair's_order": {"agree": 5, "disagree": 0, "too_close_to_tell": 1}, "mean_difference": 0.165, "mean_absolute_difference_as_percent_of_the_mean_size": 5.3, "mean_absolute_difference_in_changes_between_members_as_percent_of_their_mean_size": 24.8}, "r²SCAN against HSE06": {"on_each_member's_sign": {"agree": 4, "disagree": 0}, "on_each_pair's_order": {"agree": 4, "disagree": 2}, "mean_difference": 0.275, "mean_absolute_difference_as_percent_of_the_mean_size": 8.9, "mean_absolute_difference_in_changes_between_members_as_percent_of_their_mean_size": 87.6}}}]}